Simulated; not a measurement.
{"formula": "Mn2CrTaO6", "space_group": "R3", "property": "band gap", "method": {"name": "HSE06, without phonons or spin–orbit coupling, but for the values that name the coupling", "program": "dft", "known_error": "In our tests on 44 magnetic insulators of 3d metals, HSE06 missed the measured gap, mostly an edge of absorption, by 0.7 eV on average, and was usually too wide."}, "notes": ["Whether the gap is direct is judged in the zone of the magnetic cell, which is twice as large as the crystal's primitive cell and folds its bands.", "Excitations within a partly filled d shell can absorb light far below this gap.", "That is with the moments along c, and is only an estimate, since a magnet's band edges may be other states in the two methods.", "The remaining notes are on the crystal's structure and ground state.", "r²SCAN+U can choose the wrong magnetic order, or give one to a crystal that really has none."], "values": {"band_gap_eV": 3.85, "gap_type": "direct", "least_direct_gap_eV": 3.85, "band_gap_with_spin_orbit_eV": 3.78, "sizes_of_the_largest_moments_within_atomic_spheres_μB": {"Mn": 4.18, "Cr": 2.44}}, "structure": {"cell": {"a": 5.252, "c": 13.742}, "sites": [["Mn", "3a", 0, 0, 0], ["Mn", "3a", 0, 0, 0.493], ["Cr", "3a", 0, 0, 0.7157], ["Ta", "3a", 0, 0, 0.2176], ["O", "9b", 0.0571, 0.3426, 0.2915], ["O", "9b", 0.0588, 0.7135, 0.7915]], "relaxed_in": "r²SCAN+U (U = 1.7 eV on Mn and 1 eV on Cr)", "starting_structure": "a calculated one from the Alexandria database"}, "ground_state": {"method": "r²SCAN+U", "program": "dft", "energy_above_hull_meV_per_atom": 44, "band_gap_eV": 2.77, "band_gap_with_spin_orbit_eV": 2.7, "magnetic_order": "antiferromagnetic"}, "notes_on_the_results": {"notes": ["The gap with spin–orbit coupling is HSE06's, less the 0.07 eV that the coupling takes from the gap in r²SCAN+U on this structure."]}, "run_times": {"this_property": ["HSE06 single point with band energies (20 atoms, 32 k-points, bands at 4 k-points, spin-polarised): 94 s on 16 vCPUs (AMD EPYC)."]}}